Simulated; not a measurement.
{"formula": "RbMnF3", "space_group": "Pm-3m", "property": "the electronic and static permittivities, Born charges and optical vibrations at Γ", "method": {"name": "the dielectric response, starting from the crystal as relaxed in PBEsol", "program": "our DFT code", "run_in": "PBEsol", "as_run": ["Our DFT code calculated the response to a field and the vibrations at Γ by perturbation theory in PBEsol, for the relaxed crystal, in its magnetic order."], "by_quantity": ["birefringence: PBEsol, of the electrons alone, at long wavelengths; in size", "refractive index: PBEsol, of the electrons alone, at long wavelengths"], "in_general": "Perturbation theory gives the electronic permittivity and, except in most magnets, the Born charges. Where it can't take the ground state's functional, another stands in. Harmonic vibrations give the ions' part. Against measurements, r²SCAN's electronic permittivity was typically 5% off (HSE06's 2%), at worst 31% high or 66% low, and the top frequency 3%. Across 120 crystals, r²SCAN's static permittivity was typically 4% off below 20, and 21% above. Our DFT code gives the electrons' response and force constants. A repeat uses VASP. Our own scripts take slopes where runs give only forces or Berry phases, impose symmetry and sum rules, find the modes, and apply Gonze and Lee's formulas."}, "notes": ["Our DFT code calculated the response to a field and the vibrations at Γ by perturbation theory in PBEsol, for the relaxed crystal, in its magnetic order."], "values": {"electronic_permittivity": 2.8, "static_permittivity": 9.7, "refractive_index": 1.674, "birefringence": 0, "lowest_optical_vibration_at_Γ_in_cm⁻¹": 102, "highest_vibration_at_Γ_without_the_longitudinal_shift_in_cm⁻¹": 359, "highest_vibration_at_Γ_with_the_longitudinal_shift_in_cm⁻¹": 443}, "structure": {"cell": {"a": 4.207}, "sites": [["Rb", "1a", 0, 0, 0], ["Mn", "1b", 0.5, 0.5, 0.5], ["F", "3c", 0, 0.5, 0.5]], "relaxed_in": "PBEsol", "starting_structure": "a calculated one from the Materials Project"}, "notes_on_the_results": {"notes": ["Electronic permittivity ε∞, with the ions held: 2.80. Well below the gap and above the vibrations, the mean gives a refractive index of 1.674.", "Born charges in e, as means over directions: Rb +1.27, Mn +2.48, F −1.25 (principal values −1.91, −0.92 and −0.92).", "Static permittivity, with the ions free and the cell held: 9.67. Of the 6.87 that the ions add to the mean, 3.55 comes from the vibration at 178 cm⁻¹ (kinetic energy 62% F and 38% Mn), 2.26 from that at 102 cm⁻¹ (57% Rb, 23% F and 21% Mn) and 1.06 from that at 359 cm⁻¹ (87% F and 13% Mn). The polar vibrations' mean frequency, weighted by what each adds and taken over inverse squares, is 142 cm⁻¹.", "Optical vibrations at Γ, without the longitudinal shift, in cm⁻¹: 102* (×3), 140 (×3), 178* (×3), 359* (×3). Those marked * are infrared-active. The lowest one's kinetic energy is 57% Rb, 23% F and 21% Mn, and the highest one's 87% F and 13% Mn. With the field that a long polar wave brings, the highest frequency in any direction is 443 cm⁻¹, and that vibration's kinetic energy is 75% F and 24% Mn."]}, "run_times": {"this_calculation": ["Our DFT code, PBEsol DFPT Γ-point phonons, permittivity and Born charges with their ground state (10 atoms, 5×5×5 k-mesh, 6×6×6 k-mesh for the field's response in a reduced basis, spin-polarised): 68 s on 16 vCPUs (AMD EPYC)."]}}